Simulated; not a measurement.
{"formula": "Th2Se5", "space_group": "Pbcn", "property": "band gap", "method": {"name": "HSE06, without phonons or spin–orbit coupling, but for the values that name the coupling", "program": "dft", "known_error": "In our tests on 150 semiconductors to which it gave 1 to 4 eV, HSE06 missed the measured gap by 0.3 eV on average, and was up to about 1 eV too narrow in ionic ones."}, "notes": ["HSE06's band edges were sought on its k-mesh, at points where the ground state's bands lie at or near their edges, and where its own levels pointed to a narrower gap. So a place that symmetry doesn't fix is usually taken from those bands, and is only rough.", "The change that spin–orbit coupling makes to the gap is from HSE06 made self-consistent with it.", "Coordinates of k are in the reciprocal axes of the conventional cell."], "values": {"band_gap_eV": 1.36, "gap_type": "indirect, but nearly direct", "valence_top_at": "near k = (0.43, 0.49, 0.08)", "conduction_bottom_at": "near k = (0.43, 0, 0.08)", "least_direct_gap_eV": 1.39, "least_direct_gap_at": "near k = (0.43, 0, 0.08)", "band_gap_with_spin_orbit_eV": 1.35, "gap_type_with_spin_orbit": "indirect", "least_direct_gap_with_spin_orbit_eV": 1.4}, "structure": {"cell": {"a": 8.029, "b": 10.722, "c": 8.041}, "sites": [["Th", "8d", 0.262, 0.1471, -0.0129], ["Se", "4c", 0, 0.7496, 0.25], ["Se", "8d", 0.11, 0.1021, 0.3596], ["Se", "8d", 0.1325, 0.3927, 0.1162]], "relaxed_in": "r²SCAN", "starting_structure": "a measured one from the Crystallography Open Database"}, "ground_state": {"method": "r²SCAN", "program": "dft", "energy_above_hull_meV_per_atom": 0, "band_gap_eV": 1.04, "band_gap_with_spin_orbit_eV": 1.01, "magnetic_order": "none"}, "notes_on_the_results": {"notes": ["At their nearest, the two edges' k-points lie 0.29 Å⁻¹ apart."]}, "run_times": {"this_property": ["HSE06 single point with band energies (28 atoms, 24 k-points, bands at 4 k-points): 60 s on 32 vCPUs (AMD EPYC).", "HSE06 single point with band energies (28 atoms, 8 k-points, bands at 3 k-points): 47 s on 16 vCPUs (AMD EPYC).", "HSE06+SOC single point with band energies (28 atoms, 8 k-points, bands at 3 k-points): 9.9 min on 32 vCPUs (AMD EPYC).", "Together these used 6.0 vCPU-hours."]}}